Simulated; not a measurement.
{"formula": "Fe2RhSe4", "space_group": "C2/m", "property": "relaxed structure and formation energy", "method": {"name": "r²SCAN+rVV10", "program": "dft", "known_error": "On layered crystals in our tests, it missed measured formation enthalpies by 0.08 eV per atom and volumes by 1.9% on average. Its competing phases and elements may have used any of our builds. Put on one zero, their energies agreed within 0.13 meV per atom in nine of ten, but about one magnetic run in fifty ended in another state."}, "notes": ["The hull is built from a list of measured and predicted phases of these elements, in the same method. Most of those were relaxed by a learned potential and then loosely by DFT, which in a few left the potential's cell as it was.", "In our tests the cohesive energies of 22 transition metals missed by 0.4 eV per atom on average, and a compound carries its elements' errors in proportion.", "The states at the Fermi level are averaged over about 0.1 eV.", "A label such as Se1 counts that element's sites, in the structure's order.", "Our list of phases has no other structure of this formula, so none was compared.", "Without a U, r²SCAN+rVV10 can turn an insulating sulfide or selenide with moments into a metal, as r²SCAN did GaV₄S₈ in our tests, though most such metals had no gap in HSE06 either.", "r²SCAN+rVV10 can give a metal moments that are too large, or that the real one lacks, and can choose the wrong order."], "values": {"formation_energy_eV_per_atom": -0.345, "energy_above_hull_meV_per_atom": 99, "cohesive_energy_eV_per_atom": 4.13, "band_gap_eV": 0.0, "states_at_fermi_level_per_eV_per_atom": 0.42, "unenhanced_sommerfeld_coefficient_mJ_per_K2_per_mol_of_atoms": 0.99, "density_g_per_cm3": 6.48, "volume_Å3_per_atom": 19.41, "magnetic_order": "antiferromagnetic", "kind_of_order_is_decided_in_this_method": true, "net_moment_μB_per_formula_unit": 0.0, "dimensions_of_bonding": 2, "is_polar": false, "nearest_neighbours_Å": {"Fe–Se": 2.43, "Rh–Se": 2.53}, "neighbours": {"Fe": "5 Se (1 at 2.43, 2 at 2.44 and 2 at 2.53 Å), 2 Fe at 2.69 Å and 1 Rh at 2.80 Å", "Rh": "6 Se (4 at 2.53 and 2 at 2.56 Å) and 2 Fe at 2.80 Å [RhSe₆ octahedron, angles 85 to 95°]", "Se1": "3 Fe (1 at 2.43 and 2 at 2.44 Å) and 1 Rh at 2.56 Å", "Se2": "2 Rh at 2.53 Å and 2 Fe at 2.53 Å"}, "shortest_distances_of_other_pairs_Å": {"Rh–Rh": 3.41}, "lowest_mixture_of_other_formulas": [{"formula": "FeSe", "space_group": "P4/nmm", "share_of_atoms": 0.571, "formation_energy_eV_per_atom": -0.382, "structure_is_from": "the Materials Project"}, {"formula": "RhSe2", "space_group": "Pnma", "share_of_atoms": 0.429, "formation_energy_eV_per_atom": -0.525, "structure_is_from": "the Materials Project"}], "energy_above_that_mixture_meV_per_atom": 99}, "structure": {"cell": {"a": 12.77, "b": 3.413, "c": 6.235, "beta": 89.66}, "sites": [["Fe", "4i", 0.2076, 0, 0.1423], ["Rh", "2a", 0, 0, 0], ["Se", "4i", 0.1641, 0, 0.7634], ["Se", "4i", 0.4278, 0, 0.74]], "relaxed_in": "r²SCAN+rVV10", "before_relaxation": {"source": "a calculated one from the Alexandria database", "space_group": "C2/m", "cell": {"a": 12.674, "b": 3.252, "c": 6.668, "beta": 92.55}, "sites": [["Fe", "4i", 0.2022, 0, 0.1319], ["Rh", "2a", 0, 0, 0], ["Se", "4i", 0.1694, 0, 0.7901], ["Se", "4i", 0.4124, 0, 0.7367]]}}, "notes_on_the_results": {"notes": ["DFT reaches this structure both by itself and after a learned potential has taken the relaxation's first steps. No distortion of lower symmetry was looked for, except any that an order of spins or orbitals brings, so the crystal may be unstable against one.", "Through its 5 Se, Fe shares a face with 1 Rh, edges with 4 Fe, and corners with 4 Rh. Through its 6 Se, Rh shares faces with 2 Fe, edges with 2 Rh, and corners with 8 Fe.", "The strongest bonds, judged by their lengths, form layers, and the shortest contact between those is Se–Se at 3.51 Å.", "The formation energy is relative to ferromagnetic bcc Fe, fcc Rh and trigonal Se.", "In its magnetic order, a distortion strains the crystal by up to 1.0% and shifts atoms by up to 0.09 Å, which is averaged out in the structure that is given. Before that averaging, Fe has 5 Se at 2.43 to 2.61 Å."]}, "run_times": {"relaxation_and_ground_state": ["The learned potential PET-OMat, first guess at the structure, which DFT may not use (7 atoms): 10 s on 4 vCPUs (AMD EPYC).", "r²SCAN+rVV10 single point, 2 runs (7 atoms): 16 s (80 k-points, spin-polarised) and 17 s (360 k-points, light settings) on 4 vCPUs (AMD EPYC).", "r²SCAN+rVV10 single point, 20 runs (spin-polarised, light settings): from 8 s (7 atoms, 384 k-points) to 74 s (28 atoms, 100 k-points) on 16 vCPUs (AMD EPYC), summing to 7.7 min.", "r²SCAN+rVV10 relaxation, 11 runs: from 9 s (7 atoms, 128 k-points, spin-polarised, 3 steps) to 1.8 min (14 atoms, 160 k-points, spin-polarised, 13 steps) on 16 vCPUs (AMD EPYC), summing to 7.2 min.", "r²SCAN+rVV10 single point (7 atoms, 80 k-points, spin-polarised): 47 s on 4 vCPUs (AMD EPYC).", "r²SCAN+rVV10 single point, 2 runs (7 atoms, spin-polarised, light settings): 26 s (360 k-points) and 29 s (384 k-points) on 16 vCPUs (AMD EPYC).", "r²SCAN+rVV10 single point with band energies (14 atoms, 336 k-points, bands at 388 k-points, spin-polarised): 82 s on 16 vCPUs (AMD EPYC).", "Together these used 4.7 vCPU-hours."]}}